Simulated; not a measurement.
{"property": "adsorption energy", "adsorbate": "SiH4", "adsorbate_name": "silane", "adsorbate_formula": "H4Si", "surface": "bare amorphous InGaZnO₄", "series": ["Adsorption of the hydrides of Si, P, S and Cl on bare amorphous InGaZnO₄, changing the element", "Adsorption of the chlorosilanes on bare amorphous InGaZnO₄, changing the number of Cl", "Adsorption of the methylsilanes on bare amorphous InGaZnO₄, changing the number of methyl groups", "Adsorption of the dimethylaminosilanes on bare amorphous InGaZnO₄, changing the number of amino groups", "Adsorption of the compounds SiX4 on bare amorphous InGaZnO₄, changing the ligands", "Adsorption of the compounds MH4 on bare amorphous InGaZnO₄, changing the central atom M"], "definition": "The energy of the slab with one adsorbate, less those of the relaxed clean slab and the free adsorbate, so that a negative one means binding. It has no zero-point, thermal or spin–orbit term.", "method": "Plane-wave PAW DFT, with a dipole correction and Gaussian smearing of 0.01 eV, extrapolated to none. r²SCAN+rVV10 relaxed the slabs at a cutoff of 570 eV with the Γ point. rev-vdW-DF2, RPBE-D3, HSE06-D3 and ωB97M-V are self-consistent single points on those structures, at 510 eV (570 for ωB97M-V). D3 is the dftd3 library's, with zero damping for RPBE and Becke–Johnson damping for HSE06. The free adsorbate is in a box, at Γ. The DFT code's cutoffs are the middle of a smooth edge, and its single points have its search for lower electronic states. The slab's runs have no spin, and that with the adsorbate was tested for a magnetic state.", "slab": "The slab was cut from a glass that the learned potential PET-MAD-S 1.6 quenched from the melt, and that r²SCAN+rVV10 relaxed to zero stress. Its lower part is held, and carries three split water molecules. That potential placed the water, and annealed the slab, and r²SCAN+rVV10 then chose among several forms. Its cell has 51 O, 12 Zn, 12 In, 12 Ga and 6 H, and one adsorbate on one side, which is 0.86 per nm².", "search": "The learned potential PET-MAD with D3 proposed poses from 80 starts and 48 further moves, and a second search proposed other sites for a product. DFT took a few steps in 13 trials, and went on to relax 7. The search was for the whole molecule, and didn't look for its reactions, whose products may lie much lower. Starts were put in contact, so a barrier may lie between the gas and a structure here.", "known_errors": "Against 25 measured energies of small molecules on bare MgO, TiO₂ and ZnO, r²SCAN+rVV10 passed our check. It missed them by 0.12 eV on average (20% of their mean), always binding too strongly, and changes between like cases by 0.08 eV (23%). The other methods' errors in the energies were 9% in rev-vdW-DF2, 17% in RPBE-D3, 24% in HSE06-D3 and 19% in ωB97M-V. None of those adsorbates had Si, so this case counts as unchecked. In 76 adsorptions of molecules on silicon and, less often, its oxide and nitride, mostly weak ones, the mean differences from our values corrected to CCSD(T) were 8% (0.05 eV) for r²SCAN+rVV10, 10% for rev-vdW-DF2, 12% for ωB97M-V, 15% for RPBE-D3 and 17% for HSE06-D3. In 70 random cases, two searches that were at least as thorough as this one differed by over 0.05 eV in five (by up to 1.2 eV, or about 50%), and in a sixth only one of them found a minimum with the molecule whole. So a lower structure is missed in a few per cent or more. In 25 cases, 1.3 to 2 times the area moved the energy by 0.02 eV on average (1%), and 0.19 at most. In 27 cases on nine crystalline faces, a slab half as thick again moved it by 0.01 eV on average (1%) and 0.08 at most, but on rutile TiO₂(110) the thickness moved it by up to 0.3 eV (12%). ", "notes": ["This is one patch of 1.2 nm² of one glass, whose sites differ from each other and from other patches'."], "adsorption_energy_eV": {"r²SCAN+rVV10": -0.62, "rev-vdW-DF2": -0.49, "RPBE-D3": -0.5, "HSE06-D3": -0.64, "ωB97M-V": -0.59}, "agreement": "The 5 functionals agree on the sign. They span 0.15 eV, or 24% of r²SCAN+rVV10's value.", "lower_product_from_another_start": {"about": "So in r²SCAN+rVV10 the whole adsorbate is at best metastable. The barrier to this wasn't calculated and may be high, and other products may lie lower.", "binding": "It is split into SiH3 (bonded to the surface's O) and H (bonded to the surface's Ga). Within the adsorbate 1 Si–H bond opened. Within the slab 1 Ga–O bond opened.", "energy_from_the_same_zero_eV": {"r²SCAN+rVV10": -2.08, "rev-vdW-DF2": -1.81, "RPBE-D3": -1.68, "HSE06-D3": -2.14, "ωB97M-V": -2.15}}, "log10_of_the_desorption_rate_per_s": {"about": "Only an estimate, which takes the binding energy for the barrier. Its prefactor of 1e15 per second is assumed, and could be off by two or three powers of ten. Each 0.1 eV of error in the energy is about another, and r²SCAN+rVV10 mostly binds too strongly, so the true rate is probably higher, and may lie outside the range. A reaction may come first.", "150 °C": {"r²SCAN+rVV10": 8, "range_over_the_functionals": [7, 9]}, "300 °C": {"r²SCAN+rVV10": 10, "range_over_the_functionals": [9, 11]}}, "in_r²SCAN+rVV10": {"geometry": {"about": "A bond here is a distance within 0.4 Å of the sum of two covalent radii, or 0.3 Å with H, and a partial one within about 0.7 Å.", "binding": "Its H is near enough to the surface's Zn for a long or partial bond.", "bonds_to_the_surface": {"adsorbate H (which had bonds to 1 Si) to surface Zn (which had bonds to 3 O)": {"ang": [1.86], "bond_index_ICOBI": [0.07]}}, "height_of_its_lowest_Si_over_the_outermost_O_ang": 0.91, "its_most_changed_bonds_free_and_adsorbed_ang": {"Si–H": [[1.481, 1.532], [1.481, 1.468], [1.481, 1.477], [1.481, 1.48]]}, "largest_move_in_the_slab_but_for_H_ang": {"Zn": 0.18}, "shortest_distance_to_its_periodic_images_ang": 8.51}, "parts_of_the_energy_eV": {"straining_the_slab": 0.07, "straining_the_adsorbate": 0.08, "joining_the_two_in_those_shapes": -0.77}, "rVV10's_term_within_the_whole_eV": -0.17, "bader_charges_e": {"net_on_the_adsorbate's_atoms": 0.09, "at_its_closest_bonds_before_and_after": {"adsorbate H (which had bonds to 1 Si)": [-0.69, -0.67], "surface Zn (which had bonds to 3 O)": [1.28, 1.26]}}, "dipole_of_the_free_adsorbate_debye": 0.0, "shift_of_the_vacuum_level_on_adsorption_eV": -0.46, "vibrations": {"about": "Harmonic and unscaled. The slab is fixed. Modes against the surface are rough, and those under 100 cm⁻¹ aren't listed.", "free_per_cm": [2243, 2243, 2242, 2233, 977, 977, 908, 907, 907], "adsorbed_per_cm": [2314, 2259, 2243, 1972, 1071, 953, 895, 889, 853, 413, 248, 223, 116], "change_of_zero_point_energy_on_adsorption_eV": 0.06}, "other_relaxed_structures": [{"binding": "Its H is near enough to the surface's Zn for a long or partial bond.", "closest_bonds": ["adsorbate H (which had bonds to 1 Si) to surface Zn (which had bonds to 3 O), 1.88 Å"], "energy_from_the_same_zero_eV": -0.58}, {"binding": "Its Si is bonded to 1 O of the surface; 1 of its H is bonded to 1 Zn of the surface.", "closest_bonds": ["adsorbate Si (which had bonds to 4 H) to surface O (which had bonds to 1 Ga and 1 In), 1.88 Å", "adsorbate H (which had bonds to 1 Si) to surface Zn (which had bonds to 3 O), 1.78 Å"], "energy_from_the_same_zero_eV": -0.53}], "structure": {"about": "In Å, from the slab's nearest atom, with z along the outward normal.", "cell_ang": [[10.829, 0.0, 0.0], [0.318, 10.751, 0.0], [0.0, 0.0, 28.0]], "adsorbate": ["Si 0.88 0.82 2.67", "H 0.94 0.20 4.01", "H 0.16 -0.24 1.84", "H 2.23 0.93 2.09", "H 0.06 2.05 2.65"], "nearest_atoms_of_the_slab": ["Zn 0.00 0.00 0.00", "O 2.29 3.74 1.76", "O 3.19 1.41 -0.59", "O 0.37 1.85 -0.22", "In 3.77 2.99 0.61", "O 1.34 -1.26 -0.73", "O -1.86 -0.22 -0.38", "Zn 3.37 -0.44 -0.59", "O -1.92 -2.98 1.40", "Ga -0.74 3.29 -0.57", "Ga -2.30 -1.97 -0.07", "O -0.17 4.85 0.25", "Zn 2.31 -2.80 0.21"]}}, "orbital_levels_from_the_vacuum_eV": {"about": "A thin slab's edges differ from a thick crystal's, and may be those of either face. An empty level within 1.2 eV of the vacuum is left out.", "r²SCAN+rVV10": {"clean_slab_over_the_whole_zone": {"highest_filled": -7.22, "lowest_empty": -5.28}, "free_adsorbate": {"highest_filled": -8.83}, "with_the_adsorbate_on_the_mesh": {"highest_filled": -6.88, "lowest_empty": -4.81, "shares_of_those_on_the_adsorbate": [0.0, 0.01]}}, "HSE06": {"clean_slab_over_the_whole_zone": {"highest_filled": -8.01, "lowest_empty": -4.99}, "free_adsorbate": {"highest_filled": -9.45}, "with_the_adsorbate_on_the_mesh": {"highest_filled": -7.69, "lowest_empty": -4.51, "shares_of_those_on_the_adsorbate": [0.01, 0.01]}}}, "runs_below": "They are those on the slab with its adsorbate, and any that ran out of memory. The references' had like inputs, and are left out with their warnings. The first steps were stopped after six on purpose, which the DFT code can call a failure.", "run_times": ["search for poses with the learned potential PET-MAD-S 1.6.0 and D3 (98 atoms): 963 s on 16 vCPUs (AMD EPYC).", "r²SCAN+rVV10 first steps from several poses in the DFT code, 4 runs (98 atoms): 119 to 345 s each on 8 vCPUs (AMD EPYC).", "r²SCAN+rVV10 relaxation, 5 runs (98 atoms): 32 to 198 s each on 8 vCPUs (AMD EPYC).", "relaxations with a learned potential, and not DFT (98 atoms): 10 s on one shared H100.", "r²SCAN+rVV10 forces at displaced structures, for vibrations, in the DFT code (98 atoms): 871 s on 8 vCPUs (AMD EPYC).", "r²SCAN+rVV10 single point, 4 runs (98 atoms): 68 to 251 s each on 8 vCPUs (AMD EPYC).", "rev-vdW-DF2 and RPBE single points, 2 runs (98 atoms): 39 to 44 s each on 8 vCPUs (AMD EPYC).", "HSE06 single point, 2 runs (98 atoms): 14 to 15 s each on one H200.", "ωB97M-V single point, 2 runs (98 atoms): 16 to 20 s each on one H200."]}